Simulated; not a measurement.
{"formula": "ZrRu3Ga2", "space_group": "P4/mmm", "property": "orbital make-up of the electronic states", "method": {"name": "r²SCAN, with Löwdin's projections of the states", "program": "our DFT code", "known_error": "In our tests on 61 crystals, our DFT code and VASP agreed within 0.05 eV on a centre and 1 point on a share nine times in ten, but another choice of orbitals often changes a share by 10 to 60% of itself, and typically moves a centre by 0.1 eV, or by 0.3 for an early metal's d and 0.7 for a metal's p."}, "notes": ["Our DFT code projects the states on free atoms' orbitals, made orthogonal by Löwdin's method, and our own script averages over energy, so counts and shares are approximate.", "A shell's centre is the mean energy of the middle 80% of its filled states, over all its element's atoms, and its marks are the means around their 10% and 90% points. Its count includes its share of the bonds, so a formally empty shell has one too.", "Energies are from the Fermi level, and states are counted down to −12 eV, or −17 for Zr 4d, Ga 4s and Ga 4p. A shell may have gaps between its marks, so its centre is a mean and needn't be a level. Weight in a distant band can pull a mark far out, and the centre too.", "Densities of states are of both spins, and are converged to about 5%, except beside narrow peaks and in dips. Those at the Fermi level are averaged over about 0.1 eV, so beside a steep edge they take in its tail.", "The rest of the states lies in shells that aren't named, such as most elements' outer s, or in no orbital, as between the atoms. Most metals' empty p shells aren't projected on, so their neighbours' counts and shares take in part of that weight."], "structure": {"cell": {"a": 3.135, "c": 9.025}, "sites": [["Zr", "1a", 0, 0, 0], ["Ru", "1d", 0.5, 0.5, 0.5], ["Ru", "2h", 0.5, 0.5, 0.1811], ["Ga", "2g", 0, 0, 0.341]], "relaxed_in": "r²SCAN", "starting_structure": "a calculated one from the Alexandria database"}, "values": {"filled_shells": {"Zr 4d": {"electrons_per_atom": 2.9, "centre_eV": -2.65, "lower_mark_eV": -4.3, "upper_mark_eV": -1.0}, "Ru 4d": {"electrons_per_atom": 7.4, "centre_eV": -2.1, "lower_mark_eV": -4.3, "upper_mark_eV": -0.5}, "Ga 4s": {"electrons_per_atom": 1.0, "centre_eV": -7.25, "lower_mark_eV": -9.2, "upper_mark_eV": -3.7}, "Ga 4p": {"electrons_per_atom": 2.1, "centre_eV": -3.68, "lower_mark_eV": -7.3, "upper_mark_eV": -1.0}}, "states_at_the_fermi_level_per_eV_per_atom": 0.55, "mean_states_per_eV_per_atom_in_ranges_from_the_fermi_level": {"−1.5 to 0 eV": 1.13, "−0.3 to 0 eV": 0.79, "0 to 0.3 eV": 0.38, "0 to 1.5 eV": 0.3}, "shares_at_the_fermi_level_percent": {"Ru 4d": 77, "Ga 4p": 9, "Zr 4d": 5, "Ga 4s": 1, "the rest": 8}, "states_at_the_fermi_level_per_eV_per_atom_of_its_element": {"Zr 4d": 0.17, "Ru 4d": 0.84, "Ga 4s": 0.011, "Ga 4p": 0.15}}, "ground_state": {"method": "r²SCAN", "program": "our DFT code", "energy_above_hull_meV_per_atom": 78, "magnetic_order": "none"}, "notes_on_the_results": {"notes": ["Within 1.5 eV of the Fermi level the density of states, per eV and atom and averaged over about 0.1 eV, is highest (1.51) at −0.65 eV. Within 1.5 eV of the Fermi level it is lowest (0.14) at +1.00 eV.", "The remaining notes are on the crystal's structure and ground state.", "The crystal lies 78 meV per atom above another structure of this formula, one built by analogy with a form of HfRu₃Ga₂, in space group P-3m1."]}, "run_times": {"this_property": ["Our DFT code, r²SCAN single point with density of states (6 atoms, 484 k-points, 3,528-point k-mesh for the density of states): 56 s on 4 vCPUs (Intel Xeon)."]}}